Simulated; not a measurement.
{"formula": "BaSrMgZn", "space_group": "P4mm", "property": "relaxed structure and formation energy", "method": {"name": "r²SCAN", "program": "dft", "known_error": "On alloys and other crystals with few anions or none in our tests, it missed measured formation enthalpies by 0.05 eV per atom and volumes by 1.5% on average. Its competing phases and elements may have used any of our builds. Put on one zero, their energies agreed within 0.13 meV per atom in nine of ten, but about one magnetic run in fifty ended in another state."}, "notes": ["A learned potential took the relaxation's first steps, and DFT finished it. No distortion of lower symmetry was looked for, except any that an order of spins or orbitals brings, so the crystal may be unstable against one.", "The hull is built from a list of measured and predicted phases of these elements, in the same method. Most of those were relaxed by a learned potential and then loosely by DFT, which in a few left the potential's cell as it was.", "The states at the Fermi level are averaged over about 0.1 eV.", "Our list of phases has no other structure of this formula, so none was compared."], "structure": {"cell": {"a": 4.054, "c": 8.536}, "sites": [["Ba", "1a", 0, 0, 0], ["Sr", "1a", 0, 0, 0.4502], ["Mg", "1b", 0.5, 0.5, 0.7087], ["Zn", "1b", 0.5, 0.5, 0.244]], "relaxed_in": "r²SCAN", "before_relaxation": {"source": "a calculated one from the Alexandria database", "space_group": "P4mm", "cell": {"a": 4.062, "c": 8.566}, "sites": [["Ba", "1a", 0, 0, 0], ["Sr", "1a", 0, 0, 0.4585], ["Mg", "1b", 0.5, 0.5, 0.7159], ["Zn", "1b", 0.5, 0.5, 0.2446]]}}, "values": {"formation_energy_eV_per_atom": -0.102, "energy_above_hull_meV_per_atom": 45, "cohesive_energy_eV_per_atom": 1.86, "band_gap_eV": 0.0, "states_at_fermi_level_per_eV_per_atom": 0.68, "unenhanced_sommerfeld_coefficient_mJ_per_K2_per_mol_of_atoms": 1.6, "density_g_per_cm3": 3.73, "volume_Å3_per_atom": 35.06, "magnetic_order": "none", "dimensions_of_bonding": 3, "is_polar": true, "nearest_neighbours_Å": {"Sr–Zn": 3.36, "Ba–Zn": 3.54, "Sr–Mg": 3.62}, "neighbours": {"Ba": "4 Zn at 3.54 Å, 4 Mg at 3.79 Å, 1 Sr at 3.84 Å and 4 Ba at 4.05 Å", "Sr": "4 Zn at 3.36 Å, 4 Mg at 3.62 Å, 1 Ba at 3.84 Å and 4 Sr at 4.05 Å", "Mg": "4 Sr at 3.62 Å and 4 Ba at 3.79 Å", "Zn": "4 Sr at 3.36 Å and 4 Ba at 3.54 Å"}, "shortest_distances_of_other_pairs_Å": {"Mg–Zn": 3.97}, "lowest_mixture_of_other_formulas": [{"formula": "Ba2Zn", "space_group": "I4/mmm", "share_of_atoms": 0.375, "formation_energy_eV_per_atom": -0.149, "structure_is_from": "the Materials Project"}, {"formula": "SrMg2", "space_group": "P6_3/mmc", "share_of_atoms": 0.375, "formation_energy_eV_per_atom": -0.111, "structure_is_from": "the Materials Project"}, {"formula": "SrZn", "space_group": "Pnma", "share_of_atoms": 0.25, "formation_energy_eV_per_atom": -0.201, "structure_is_from": "the Materials Project"}], "energy_above_that_mixture_meV_per_atom": 45}, "notes_on_the_results": {"notes": ["The formation energy is relative to bcc Ba, fcc Sr (ferromagnetic in r²SCAN, unlike the real metal; the moments lower that metal by about 8 meV per Sr atom), hcp Mg and hcp Zn.", "No moments survive from a start with parallel spins. The first, coarse run had moments, which died in the relaxation."]}, "run_times": {"relaxation_and_ground_state": ["The learned potential PET-MAD, first guess at the structure, which DFT may not use (4 atoms): 11 s on 4 vCPUs (AMD EPYC).", "r²SCAN single point, 3 runs (4 atoms): from 8 s (216 k-points, light settings) to 15 s (64 k-points, spin-polarised) on 4 vCPUs (AMD EPYC), summing to 36 s.", "r²SCAN relaxation, 2 runs (4 atoms, 294 k-points, spin-polarised, 5 steps): 33 to 43 s each on 4 vCPUs (AMD EPYC).", "r²SCAN relaxation (4 atoms, 1,536 k-points, 6 steps): 27 s on 16 vCPUs (AMD EPYC).", "r²SCAN single point with band energies (4 atoms, 294 k-points, bands at 160 k-points): 16 s on 4 vCPUs (AMD EPYC).", "Together these used 16 vCPU-minutes."]}}